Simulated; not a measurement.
{"formula": "Pd4Au3Zn2", "space_group": "C2/m", "property": "plasma frequency and Fermi velocity", "method": {"name": "r²SCAN", "program": "The DFT code and BoltzTraP2 26.3.1", "known_error": "In our tests on 28 metals, its plasma frequencies missed the measured ones by 13% in the median and were mostly too high, most of all in the magnets Fe and FeSn, at 1.7 and 2.6 times the measured."}, "notes": ["BoltzTraP2 interpolated the bands from 3682 irreducible k-points. The sums over the Fermi surface are at 300 K, without spin–orbit coupling. The plasma frequency is Drude's, unscreened. All electrons are taken to have one mean free path λ, which isn't calculated. Correlations that make electrons heavier are left out."], "values": {"plasma_frequency_eV": 5.85, "rms_fermi_velocity_1e5_m_per_s": 8.73, "resistivity_times_mean_free_path_1e-16_ohm_m2": 13.1, "lowest_plasma_frequency_eV": 5.03, "highest_plasma_frequency_eV": 6.85, "resistivity_times_mean_free_path_along_best_axis_1e-16_ohm_m2": 9.93, "resistivity_times_mean_free_path_along_worst_axis_1e-16_ohm_m2": 17.5}, "structure": {"cell": {"a": 8.729, "b": 3.931, "c": 8.443, "beta": 105.99}, "sites": [["Pd", "4i", 0.0064, 0, 0.3281], ["Pd", "4i", 0.3315, 0, 0.1132], ["Au", "2a", 0, 0, 0], ["Au", "4i", 0.3351, 0, 0.442], ["Zn", "4i", 0.3308, 0, 0.7857]], "relaxed_in": "r²SCAN", "starting_structure": "a calculated one from the Alexandria database"}, "ground_state": {"method": "r²SCAN", "program": "dft", "energy_above_hull_meV_per_atom": 54, "magnetic_order": "none"}, "notes_on_the_results": {"notes": ["The plasma frequency is 6.85 eV at 11° from [10−1], 5.52 at 13° from [101] and 5.03 along b, with a root mean square of 5.85. On their own k-mesh, these sums have 0.27 states per eV and atom at the Fermi level.", "The resistivity times λ is 9.93 × 10⁻¹⁶ Ω m² at 3° from [10−1], 14.0 at 5° from [101] and 17.5 along b, with a harmonic mean of 13.1."]}, "run_times": {"this_property": ["r²SCAN single point with band energies, 11 runs (9 atoms, 320 k-points): from 11 s (bands at 164 k-points) to 25 s (bands at 920 k-points) on 16 vCPUs, summing to 3.5 min.", "BoltzTraP2, band interpolation and Boltzmann transport, 3 runs (9 atoms, 6 bands): from 16 s (164 irreducible k-points) to 20 s (432 irreducible k-points) on 4 vCPUs (Intel Xeon), summing to 55 s.", "BoltzTraP2, band interpolation and Boltzmann transport (9 atoms, 6 bands, 3,682 irreducible k-points): 48 s on 32 vCPUs (AMD EPYC).", "Together these used 86 vCPU-minutes."]}}